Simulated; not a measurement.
{"formula": "Cr2O5", "space_group": "P-1", "property": "effective masses", "method": {"name": "r²SCAN+U+rVV10 without spin–orbit coupling or phonons, as the bare bands' conductivity masses, averaged over each edge's carriers at 300 K", "program": "The DFT code and BoltzTraP2 26.3.1"}, "notes": ["A carrier's mass is the harmonic mean over directions.", "The distance to the next band is the least at one k-point, among the states within 0.1 eV of the edge.", "The moments are held in their order, which a real crystal may have lost at 300 K. Another order, even of nearly the same energy, can halve or double a heavy mass.", "These masses can depend strongly on the U, and with the same U two codes differed by a quarter in one of our tests. Real carriers in such a crystal may hop as small polarons, which are left out.", "The remaining notes are on the crystal's structure and ground state.", "r²SCAN+U+rVV10 can choose the wrong magnetic order, or give one to a crystal that really has none."], "caution": "Some of these results are doubtful; see the notes after them.", "values": {"electron_mass_mₑ": 6.2, "electron_masses_by_direction_mₑ": {"at 11° from [101]": 4.2, "at 25° from the normal to the bc plane": 5.8, "at 5° from the normal to the ac plane": 13}, "electron_mass_within_layers_mₑ": 6.6, "electron_density_of_states_mass_mₑ": 4.7, "effective_density_of_conduction_states_at_300_K_per_cm3": 2.6e+20, "distance_to_the_next_conduction_band_of_its_spin_eV": 0.07, "hole_mass_mₑ": 6.7, "hole_masses_by_direction_mₑ": {"at 12° from c": 2.8, "at 14° from the normal to the bc plane": 17, "at 4° from the normal to the ac plane": 28}, "hole_mass_within_layers_mₑ": 5.3, "hole_density_of_states_mass_mₑ": 8.2, "effective_density_of_valence_states_at_300_K_per_cm3": 5.9e+20, "distance_to_the_next_valence_band_of_its_spin_eV": 0.03}, "structure": {"cell": {"a": 4.702, "b": 6.168, "c": 6.477, "alpha": 77.2, "beta": 88.82, "gamma": 87.67}, "sites": [["Cr", "2i", 0.3702, 0.1917, 0.3385], ["Cr", "2i", 0.3898, 0.7302, 0.1803], ["O", "2i", 0.058, 0.7409, 0.1756], ["O", "2i", 0.0424, 0.2064, 0.3601], ["O", "2i", 0.4914, 0.885, 0.3773], ["O", "2i", 0.5007, 0.4634, 0.3084], ["O", "2i", 0.4378, 0.206, 0.0571]], "relaxed_in": "r²SCAN+U+rVV10 (U = 1 eV on Cr)", "starting_structure": "a guess, made by putting other elements into another crystal's structure, and relaxing or resizing it with learned potentials"}, "ground_state": {"method": "r²SCAN+U+rVV10", "program": "dft", "energy_above_hull_meV_per_atom": 169, "magnetic_order": "antiferromagnetic"}, "notes_on_the_results": {"notes": ["The gap of these bands, 0.94 eV, is well under HSE06's, 2.40, but HSE06 can overstate the gaps of such compounds, so either may be the nearer.", "The magnetic cell is twice as large as the crystal's primitive cell. That folds the bands, so the next band can be the same one, brought from another wavevector.", "The remaining notes are on the crystal's structure and ground state.", "The crystal's relaxation moved far from the starting structure.", "Another structure of this formula, one from the Materials Project in space group Pmmn, lies 58 meV per atom below the crystal.", "In our tests on oxides of tetravalent or pentavalent Cr, so narrow a gap in r²SCAN with a U was typically a quarter of HSE06's. So it may be several times too narrow, though the only one that we could set against measurement was too wide."], "on_the_method": {"known_error": "We have no test on magnets or on bands as narrow as its electrons' and holes', whose masses depend strongly on the functional and the U, and whose real carriers often hop as small polarons."}}, "run_times": {"this_property": ["r²SCAN+U+rVV10 single point with band energies, 6 runs (28 atoms, 120 k-points, spin-polarised): from 40 s (bands at 1 k-point) to 2.4 min (bands at 320 k-points) on 16 vCPUs (Intel Xeon), summing to 9.4 min.", "BoltzTraP2, band interpolation and Boltzmann transport (28 atoms, 14 bands, 542 irreducible k-points): 11 s on 4 vCPUs (AMD EPYC).", "Together these used 2.5 vCPU-hours."]}}